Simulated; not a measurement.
{"formula": "Pd6Ag5Zn", "space_group": "Cmmm", "property": "Bader charges", "method": {"name": "r²SCAN, with Bader's analysis of the density", "program": "our DFT code", "known_error": "In our tests on over 100 crystals, our DFT code's and VASP's mean charges of an element differed by 0.01 e in the median, and by about 0.3 e at most, in perchlorates, where our DFT code's match a calculation with all the electrons."}, "notes": ["A Bader charge is not an oxidation state: in a salt it's usually smaller, and in an alloy it also counts how the atoms share the space.", "Our own script averages the atoms' charges, and gives any maximum of the density on a bond between two like atoms of a non-metal or metalloid to those atoms.", "Electrons between the atoms, as in an electride, count as an atom's unless the density has a maximum there."], "structure": {"cell": {"a": 4.117, "b": 12.337, "c": 7.433}, "sites": [["Pd", "4k", 0, 0, 0.2639], ["Pd", "8n", 0, 0.338, 0.2557], ["Ag", "2b", 0.5, 0, 0], ["Ag", "4i", 0, 0.167, 0], ["Ag", "4j", 0, 0.1689, 0.5], ["Zn", "2c", 0.5, 0, 0.5]], "relaxed_in": "r²SCAN", "starting_structure": "a calculated one from the Alexandria database"}, "values": {"mean_charges_e": {"Pd": -0.18, "Ag": 0.11, "Zn": 0.54}, "mean_basin_volumes_Å3": {"Pd": 16.5, "Ag": 15.6, "Zn": 11.7}}, "ground_state": {"method": "r²SCAN", "program": "our DFT code", "energy_above_hull_meV_per_atom": 38, "magnetic_order": "none"}, "run_times": {"this_property": ["Our DFT code, r²SCAN single point with Bader charges (12 atoms, 480 k-points): 13 s on 16 vCPUs (AMD EPYC)."]}}